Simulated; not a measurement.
{"formula": "C6H12PON3", "space_group": "R3m", "property": "Bader charges", "method": {"name": "r²SCAN+rVV10, with Bader's analysis of the density", "program": "our DFT code", "known_error": "In our tests on over 100 crystals, our DFT code's and VASP's mean charges of an element differed by 0.01 e in the median, and by about 0.3 e at most, in perchlorates, where our DFT code's match a calculation with all the electrons."}, "notes": ["Sites are numbered by element in the order of the structure's list, and are given only where an element's atoms differ by 0.05 e or more.", "A Bader charge is not an oxidation state: in a salt it's usually smaller, and in an alloy it also counts how the atoms share the space.", "Our own script averages the atoms' charges, and gives any maximum of the density on a bond between two like atoms of a non-metal or metalloid to those atoms.", "The remaining notes are on the crystal's structure and ground state.", "In a crystal of molecules, the gap in r²SCAN+rVV10 was typically 35 to 45% narrower than by G₀W₀ in our tests."], "structure": {"cell": {"a": 9.167, "c": 7.276}, "sites": [["C", "9b", 0.0866, 0.9134, 0], ["C", "9b", 0.2315, 0.7685, 0.4043], ["H", "9b", 0.0856, 0.9144, 0.1501], ["H", "9b", 0.1516, 0.8484, 0.9501], ["H", "18c", 0.0989, 0.3922, 0.364], ["P", "3a", 0, 0, 0.6214], ["O", "3a", 0, 0, 0.4158], ["N", "9b", 0.2438, 0.7562, 0.6055]], "relaxed_in": "r²SCAN+rVV10", "starting_structure": "a measured one from the Crystallography Open Database"}, "values": {"mean_charges_e": {"C": 0.15, "H": 0.06, "P": 3.08, "O": -1.53, "N": -1.05}, "charges_of_unlike_sites_e": {"C1": 0.63, "C2": -0.34}, "mean_basin_volumes_Å3": {"C": 8.1, "H": 5.8, "P": 5.5, "O": 20.7, "N": 10.6}}, "ground_state": {"method": "r²SCAN+rVV10", "program": "our DFT code", "energy_above_hull_meV_per_atom": 225, "magnetic_order": "none"}, "run_times": {"this_property": ["Our DFT code, r²SCAN+rVV10 single point with Bader charges (23 atoms, 208 k-points): 28 s on 4 vCPUs (Intel Xeon)."]}}